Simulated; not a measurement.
{"formula": "Cu6Hg3As4S12", "space_group": "R3", "property": "point defect", "of": {"defect": "As on Cu's site", "site": ["Cu", "9b", 0.0347, 0.5964, 0]}, "method": {"name": "r²SCAN supercell at one k-point, searched from several starting structures in PBEsol, corrected for its size, and set against HSE06's band edges", "program": "VASP 6.6.1, with our DFT code for the band edges and the permittivity, and pydefect 0.10.1 for the correction"}, "notes": ["The remaining notes are on the crystal's structure and ground state.", "r²SCAN puts Cu's and Ag's filled d levels too high, so such a compound's gap is typically 0.6 to 1.1 eV too narrow, and can close."], "caution": "Some of these results are doubtful; see the notes after them.", "structure": {"cell": {"a": 13.78, "c": 9.332}, "sites": [["Cu", "9b", 0.0347, 0.5964, 0], ["Cu", "9b", 0.0515, 0.1551, 0.6728], ["Hg", "9b", 0.109, 0.3638, 0.9971], ["As", "3a", 0, 0, 0.3093], ["As", "9b", 0.1698, 0.1164, 0.9906], ["S", "9b", 0.0386, 0.6099, 0.754], ["S", "9b", 0.0588, 0.1665, 0.4266], ["S", "9b", 0.11, 0.3448, 0.7197], ["S", "9b", 0.1933, 0.1295, 0.7486]], "relaxed_in": "r²SCAN", "starting_structure": "a measured one from the Crystallography Open Database"}, "values": {"host_band_gap_eV": 1.25, "stable_charges": [2, 1, 0], "further_charges_may_be_stable": true, "transition_levels": [{"charges": "+2/+1", "above_valence_band_eV": 0.3, "below_conduction_band_eV": 0.95}, {"charges": "+1/0", "above_valence_band_eV": 0.38, "below_conduction_band_eV": 0.87}], "formation_energy_with_fermi_level_at_valence_band_top_eV": {"+2": 1.11, "+1": 1.42, "0": 1.8}, "formation_energy_with_fermi_level_in_mid_gap_eV": 1.8, "growth_for_these_energies": {"favours_the_defect": "most", "chemical_potentials_from_elements_at_0_K_eV": {"As": 0.0, "Cu": -0.45}, "in_equilibrium_with": ["the phases into which the crystal would decompose, in its place", "elemental As", "solid As₄S₄ from the Materials Project", "solid Cu₉As₄S₁₂ (structure by analogy)"]}, "unpaired_electrons": {"+2": 0, "+1": 1, "0": 0}, "capture_of_a_carrier": {"charge_before": 1, "captures": "electron", "zero_phonon_line_eV": 0.86, "relaxation_energy_eV": 0.61, "mean_phonon_energy_meV": 12, "huang_rhys_factor": 49.5, "classical_barrier_to_nonradiative_capture_eV": 0.03, "emission_peak_if_radiative_eV": null, "emission_width_at_300_K_eV": null}}, "ground_state": {"method": "r²SCAN", "program": "our DFT code", "energy_above_hull_meV_per_atom": 29, "magnetic_order": "none"}, "notes_on_the_results": {"notes": ["Charges from +4 to 0 were calculated, in a supercell of 50 atoms whose images lie 10.1 Å apart. There, at one mean-value k-point, away from Γ, VASP relaxed 19 defect structures with PBEsol, and then, with r²SCAN, the best at each charge that the defect held. A relaxation stops, often at its first step in the second functional, once it is predicted to gain under 4 meV more in the first or 8 meV in the second, and that gain is counted. One that runs out of steps may have up to 50 meV left. The size correction (after Kumagai and Oba) uses a static permittivity of 15.3 to 15.5 by axis, from our DFT code's perturbation theory with r²SCAN. That functional gives this crystal a direct gap of only 0.53 eV, so the permittivity is a rough one, from a coarse k-mesh that avoids the points of high symmetry. Of two sites it is on the one that is lowest at a charge of +4, by 0.23 eV in PBEsol. Its other charges were started only there, and on another site its levels may differ.", "Aligned by the mean electrostatic potential, HSE06's valence-band top lies 0.53 eV below r²SCAN's, and its conduction-band bottom 0.17 eV above r²SCAN's, whose gap is 0.54 eV with the supercell's settings. These values leave out spin–orbit coupling, which hardly changes the ground state's gap. Unless it is said below, a deep level stays put while those edges move, so its depth changes by that edge's shift.", "At a charge of +2, it has 4 S at 2.33 to 2.54 Å, where Cu had 4 S at 2.30 Å, and lies 0.3 Å off the site. At a charge of +1, with one unpaired electron and 45% of the atoms' spin on one As, it has 3 S at 2.31 to 2.64 Å, where Cu had 4 S at 2.30 Å (of which 1 S is now 2.98 Å away), and lies 0.7 Å off the site. At a charge of 0, it has 2 S at 2.29 to 2.40 Å and 1 Hg at 2.67 Å, where Cu had 4 S at 2.30 Å (of which 2 S are now 2.90 to 3.17 Å away), and lies 0.7 Å off the site, and one S atom has moved 0.9 Å away from the defect's site.", "These energies put the crystal 29 meV per atom above its competing phases of other formulas, which is within the functional's error, so it is taken as level with them, which narrows the chemical potentials' range or fixes them.", "At a charge of +1 the defect can capture an electron from the conduction-band bottom, which frees 0.86 eV. The atoms then move, by 15.7 amu^½ Å in mass-weighted distance, and give 0.61 eV to phonons, so the emission peaks at 0.26 eV. Of that relaxation, 0.06 eV is the correction for the cell's size, mostly for the ions' polarisation beyond it. The motion and its forces are only those within the cell. By the forces that set off that motion, the phonons' mean energy is 12 meV, and so the Huang–Rhys factor is 49. That makes the band 0.20 eV wide at half its height in the cold, and 0.42 eV at 300 K. The two states' parabolas cross 0.03 eV up, which is the classical barrier to capture without light. Any error in HSE06's gap passes into these energies. Stiff modes rule the phonons' mean energy, so the Huang–Rhys factor is a lower bound. By these energies so much of what the capture frees goes to phonons that it would hardly give light, so its peak and width are only for information. In our tests in GaN, this method's emission peaks were 0.15 to 0.9 eV too low.", "No run was made at a negative charge, since the search stops where PBEsol shows no level of the defect's own for more electrons, so such a state isn't ruled out.", "The level (+2/+1) lies inside r²SCAN's own valence band, and would leave the gap if it moved with that edge to HSE06's. The level (+1/0) lies inside r²SCAN's own valence band, and would leave the gap if it moved with that edge to HSE06's. The charge +1 is stable by only 0.04 eV, which is within this method's error, so it may not be stable at all. Only the nearest neighbours are listed, so longer bonds may be left out."], "on_the_method": {"known_error": "This sort of defect wasn't checked systematically, but donors' levels deeper than 0.1 eV were 0.4 eV from measured ones on average, and anion vacancies' 0.6 eV; formation energies were 0.5 eV off for Schottky and Frenkel pairs, nearly all in halides, and a like calculation of neutral oxygen vacancies was 0.8 eV off."}}, "run_times": {"this_property": ["Our DFT code, HSE06 single point with band energies (25 atoms, 28 k-points, bands at 2 k-points): 4.8 min on 16 vCPUs (AMD EPYC).", "Our DFT code, r²SCAN single point with band energies (25 atoms, 54 k-points, bands at 4 k-points): 15 s on 16 vCPUs (AMD EPYC).", "Our DFT code, r²SCAN DFPT permittivity and Born charges with their ground state (25 atoms, 3×3×3 k-mesh): 11 min on 16 vCPUs (AMD EPYC).", "Our DFT code, r²SCAN DFPT Γ-point phonons with their ground state (25 atoms, 3×3×3 k-mesh): 2.9 min on 16 vCPUs (AMD EPYC).", "pydefect, finite-size charge corrections, 17 runs: 2 to 3 s each on 4 vCPUs (AMD EPYC), summing to 42 s.", "Its runs, timed or not, include those on the perfect crystal, and any on an element, but not those behind its hull of competing phases."]}}